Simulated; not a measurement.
{"formula": "Na2LiVCl6", "space_group": "R3", "property": "refractive index and optical absorption", "method": {"name": "r²SCAN+U by independent particles, moved to HSE06's gap, without excitons, local fields, phonons or spin–orbit coupling", "program": "dft", "known_error": "We have no test on magnets, and in our tests on 54 other crystals with direct gaps over 1.2 eV, it missed the refractive index measured below the gap by 3% on average."}, "notes": ["In a magnet one shift for all transitions is crude, and those within an ion's own shell, which colour many such crystals, are missing.", "The onsets share the error of HSE06's gap. In our tests on 44 magnetic insulators of 3d metals, HSE06 missed the measured gap, mostly an edge of absorption, by 0.7 eV on average, and was usually too wide.", "Coordinates of k are in the reciprocal axes of the conventional cell.", "The remaining notes are on the crystal's structure and ground state.", "In our tests on five chlorides and bromides, the gap in r²SCAN with a U was up to 1.5 eV too narrow.", "r²SCAN+U can choose the wrong magnetic order, or give one to a crystal that really has none."], "caution": "The crystal's structure or ground state is in some doubt; see the notes after the results.", "values": {"refractive_index_at_long_wavelengths": 1.74, "electronic_permittivity": 3.02, "refractive_index_at_589_nm": 1.78, "birefringence_at_long_wavelengths": 0.001, "birefringence_at_589_nm": 0.001, "abbe_number": 24, "onset_of_direct_absorption_at_1_per_μm_eV": 3.11, "onset_above_band_gap_eV": 0.14, "onset_of_direct_absorption_at_10_per_μm_eV": 4.26, "direct_absorption_at_589_nm_per_μm": 0, "efficiency_of_an_ideal_solar_cell_0.5_μm_thick_by_direct_absorption_percent": 1.5}, "structure": {"cell": {"a": 6.664, "c": 17.198}, "sites": [["Na", "3a", 0, 0, 0], ["Na", "3a", 0, 0, 0.4911], ["Li", "3a", 0, 0, 0.2124], ["V", "3a", 0, 0, 0.6993], ["Cl", "9b", 0.0122, 0.398, 0.4428], ["Cl", "9b", 0.0657, 0.7103, 0.2817]], "relaxed_in": "r²SCAN+U (U = 1 eV on V)", "starting_structure": "a calculated one from the Alexandria database"}, "ground_state": {"method": "r²SCAN+U", "program": "dft", "energy_above_hull_meV_per_atom": 21, "magnetic_order": "ferromagnetic", "kind_of_order_is_decided_in_this_method": false}, "notes_on_the_results": {"notes": ["Every transition is moved up by 1.45 eV, which makes the least direct gap 3.11 eV, as in HSE06. The band gap in HSE06 is 2.97 eV, and without phonons nothing is absorbed between the two.", "The transition across r²SCAN+U's least direct gap, at the zone-boundary point k = (0.5, 0, 0.5), is forbidden or nearly so: its Kane energy 2|p|²/m is under 0.01 eV. No transition at that point up to 3.0 eV higher has a mean Kane energy of 1 eV.", "The polarisations' onsets lie close together: their spread, from where one reaches 1 per μm to where all do, is 0.01 eV.", "Up to 10 eV, the mean ε₂, smoothed by 0.1 eV, has 5 peaks, of which the lowest in energy and the most prominent are 0.93 at 4.3 eV, 2.1 at 5.8 eV, 2.5 at 6.7 eV and 2.8 at 7.3 eV.", "Sunlight (AM1.5G) offers 2.1 mA/cm² above the band gap of 2.97 eV, of which a film 500 nm thick on a mirror, with no reflection at its front, absorbs 0.6 by direct transitions. With only the radiative loss of a perfect absorber with that gap, a film's efficiency would be 1.5%.", "The remaining notes are on the crystal's structure and ground state.", "The magnetic order is undecided, since the lowest states are too close to rank with confidence.", "The gap depends on the order: in r²SCAN+U and on the same k-points, another state, with opposed spins and no net moment, has a gap that is 0.11 eV wider."]}, "run_times": {"this_property": ["HSE06 single point with band energies (10 atoms, 50 k-points, bands at 3 k-points, spin-polarised): 41 s on 16 vCPUs (Intel Xeon).", "r²SCAN+U single point with independent-particle optics (10 atoms, 6×6×6 k-mesh, 86 bands, k·p interpolation between the k-points, spin-polarised): 23 s on 16 vCPUs (Intel Xeon).", "r²SCAN+U single point with independent-particle optics (10 atoms, 6×6×6 k-mesh, 1 k-point for the optics, 23 empty bands, spin-polarised): 26 s on 16 vCPUs (Intel Xeon).", "Together these used 24 vCPU-minutes."]}}